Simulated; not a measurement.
{"formula": "PdSCl4", "space_group": "C2/c", "property": "effective masses", "method": {"name": "r²SCAN+rVV10 without spin–orbit coupling or phonons, as the bare bands' conductivity masses, averaged over each edge's carriers at 300 K", "program": "The DFT code and BoltzTraP2 26.3.1"}, "notes": ["A carrier's mass is the harmonic mean over directions.", "The distance to the next band is the least at one k-point, among the states within 0.1 eV of the edge.", "A density-of-states mass gives the effective density of states at 300 K, and can lie under the conductivity mass where a band isn't parabolic.", "Coordinates of k are in the reciprocal axes of the conventional cell."], "caution": "Some of these results are doubtful; see the notes after them.", "structure": {"cell": {"a": 6.56, "b": 21.433, "c": 6.738, "beta": 104.24}, "sites": [["Pd", "4e", 0, -0.0002, 0.25], ["S", "4e", 0, 0.3837, 0.25], ["Cl", "8f", 0.224, 0.3253, 0.4094], ["Cl", "8f", 0.2485, 0.0034, 0.0598]], "relaxed_in": "r²SCAN+rVV10", "starting_structure": "a calculated one from the Alexandria database"}, "values": {"electron_mass_mₑ": 0.98, "electron_masses_by_direction_mₑ": {"at 4° from c": 0.53, "at 4° from the normal to the bc plane": 0.88, "along b": 48}, "electron_density_of_states_mass_mₑ": 2.4, "effective_density_of_conduction_states_at_300_K_per_cm3": 9.5e+19, "conduction_bottom_at": "near k = (0.4, 1, −0.5)", "distance_to_the_next_conduction_band_eV": 0.0, "hole_mass_mₑ": 16, "hole_masses_by_direction_mₑ": {"at 18° from [10−1]": 9.8, "at 17° from [101]": 22, "along b": 28}, "hole_density_of_states_mass_mₑ": 9.5, "effective_density_of_valence_states_at_300_K_per_cm3": 7.3e+20, "valence_top_at": "Γ", "distance_to_the_next_valence_band_eV": 0.0}, "ground_state": {"method": "r²SCAN+rVV10", "program": "dft", "energy_above_hull_meV_per_atom": 155, "magnetic_order": "none"}, "notes_on_the_results": {"notes": ["The gap of these bands, 0.33 eV, is well under HSE06's with spin–orbit coupling, 1.33, so their edges may be other states than the real ones, or have other shapes.", "The remaining notes are on the crystal's structure and ground state.", "In r²SCAN+rVV10, a gap as narrow as this crystal's is often half the real one, or less."], "on_the_method": {"known_error": "We have no test on bands as narrow as its holes', whose masses depend strongly on the functional, and whose real carriers often hop as small polarons."}}, "run_times": {"this_property": ["r²SCAN+rVV10 single point with band energies, 6 runs (12 atoms, 60 k-points): from 11 s (bands at 320 k-points) to 32 s (bands at 181 k-points) on 16 vCPUs, summing to 1.9 min.", "r²SCAN+rVV10 single point with band energies (12 atoms, 60 k-points, bands at 1 k-point): 9 s on 4 vCPUs (AMD EPYC).", "BoltzTraP2, band interpolation and Boltzmann transport (12 atoms, 4 bands, 622 irreducible k-points): 21 s on 4 vCPUs (AMD EPYC).", "Together these used 33 vCPU-minutes."]}}